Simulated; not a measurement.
{"series": "Ions by the loss of H from AsHFₙ, in the gas", "what_changes": "the number of F ligands, n", "about": "These values are gathered from the members' own records, and the series may have further members that aren't given here. A pair of members is compared in the methods that have both. The methods disagree on it if two put it in opposite orders, each by more than any stated margin, and it's otherwise too close to tell if one is within that margin. Signs are counted likewise. A percentage is null where the mean size is within the margin. Agreement between methods doesn't show that they're right.", "quantities": [{"quantity": "the threshold at 0 K of dissociative attachment, with the electron on what is lost, in eV", "methods_and_checks": ["A threshold is the least energy that an electron has to bring for the parts at rest, with no barrier or resonance calculated, and a negative one means that the step gives out energy. Single points in PySCF, in a triple-zeta basis with diffuse functions (quadruple zeta for CCSD(T)), on ωB97X-D3(BJ) structures, with a shared spin–orbit shift and, unless the value is vertical, zero-point energy. A member may never have been made. Each ion has the lowest form that any start reached. Other isomers weren't searched for, and may lie lower. Thresholds of attachment aren't checked against measurements."], "members": [{"member": "e⁻ + AsH → As + H⁻", "ωB97M-V": 2.01, "PBE0-D3(BJ)": 2.15, "r²SCAN-D4": 2.15, "B2GP-PLYP-D3(BJ)": 2.17, "CCSD(T)": 1.96}, {"member": "e⁻ + AsHF → AsF + H⁻", "ωB97M-V": 2.02, "PBE0-D3(BJ)": 2.14, "r²SCAN-D4": 2.1, "B2GP-PLYP-D3(BJ)": 2.19, "CCSD(T)": 2.04}, {"member": "e⁻ + AsHF2 → AsF2 + H⁻", "ωB97M-V": 2.05, "PBE0-D3(BJ)": 2.16, "r²SCAN-D4": 2.09, "B2GP-PLYP-D3(BJ)": 2.25, "CCSD(T)": 2.16}], "agreement": {"margin": 0.05, "all methods": {"on_each_member's_sign": {"agree": 3, "disagree": 0}, "on_each_pair's_order": {"agree": 0, "disagree": 1, "too_close_to_tell": 2}}, "PBE0-D3(BJ) against ωB97M-V": {"on_each_member's_sign": {"agree": 3, "disagree": 0}, "on_each_pair's_order": {"agree": 0, "disagree": 0, "too_close_to_tell": 3}, "mean_difference": 0.123, "mean_absolute_difference_as_percent_of_the_mean_size": 6.1, "mean_absolute_difference_in_changes_between_members_as_percent_of_their_mean_size": null}, "r²SCAN-D4 against ωB97M-V": {"on_each_member's_sign": {"agree": 3, "disagree": 0}, "on_each_pair's_order": {"agree": 0, "disagree": 0, "too_close_to_tell": 3}, "mean_difference": 0.0867, "mean_absolute_difference_as_percent_of_the_mean_size": 4.3, "mean_absolute_difference_in_changes_between_members_as_percent_of_their_mean_size": null}, "B2GP-PLYP-D3(BJ) against ωB97M-V": {"on_each_member's_sign": {"agree": 3, "disagree": 0}, "on_each_pair's_order": {"agree": 0, "disagree": 0, "too_close_to_tell": 3}, "mean_difference": 0.177, "mean_absolute_difference_as_percent_of_the_mean_size": 8.7, "mean_absolute_difference_in_changes_between_members_as_percent_of_their_mean_size": null}, "CCSD(T) against ωB97M-V": {"on_each_member's_sign": {"agree": 3, "disagree": 0}, "on_each_pair's_order": {"agree": 0, "disagree": 0, "too_close_to_tell": 3}, "mean_difference": 0.0267, "mean_absolute_difference_as_percent_of_the_mean_size": 3.0, "mean_absolute_difference_in_changes_between_members_as_percent_of_their_mean_size": null}}}, {"quantity": "the threshold at 0 K of dissociative ionisation, in eV", "methods_and_checks": ["A threshold is the least energy that an electron has to bring for the parts at rest, with no barrier or resonance calculated, and a negative one means that the step gives out energy. Single points in PySCF, in a triple-zeta basis with diffuse functions (quadruple zeta for CCSD(T)), on ωB97X-D3(BJ) structures, with a shared spin–orbit shift and, unless the value is vertical, zero-point energy. A member may never have been made. Each ion has the lowest form that any start reached. Other isomers weren't searched for, and may lie lower. The check that follows covers only the members that are marked as within it. On 16 measured thresholds of dissociative ionisation (of halomethanes, three hydrides and three carbonyls), ωB97M-V is off by a mean of 0.25 eV (2.1%), which passes the limit of 3% that was set beforehand, as do its trends."], "members": [{"member": "e⁻ + AsH → As⁺ + H + 2 e⁻", "note": "One determinant may give only part of the spin–orbit lowering of the free As⁺, so thresholds that produce it may be too high.", "ωB97M-V": 12.39, "PBE0-D3(BJ)": 12.56, "r²SCAN-D4": 12.8, "B2GP-PLYP-D3(BJ)": 12.36, "CCSD(T)": 12.48}, {"member": "e⁻ + AsHF → AsF⁺ + H + 2 e⁻", "ωB97M-V": 12.02, "PBE0-D3(BJ)": 12.12, "r²SCAN-D4": 12.25, "B2GP-PLYP-D3(BJ)": 11.99, "CCSD(T)": 12.09}, {"member": "e⁻ + AsHF2 → AsF2⁺ + H + 2 e⁻", "ωB97M-V": 11.84, "PBE0-D3(BJ)": 11.89, "r²SCAN-D4": 11.92, "B2GP-PLYP-D3(BJ)": 11.81, "CCSD(T)": 11.9}], "agreement": {"margin": 0.05, "all methods": {"on_each_member's_sign": {"agree": 3, "disagree": 0}, "on_each_pair's_order": {"agree": 3, "disagree": 0}}, "PBE0-D3(BJ) against ωB97M-V": {"on_each_member's_sign": {"agree": 3, "disagree": 0}, "on_each_pair's_order": {"agree": 3, "disagree": 0}, "mean_difference": 0.107, "mean_absolute_difference_as_percent_of_the_mean_size": 0.9, "mean_absolute_difference_in_changes_between_members_as_percent_of_their_mean_size": 21.8}, "r²SCAN-D4 against ωB97M-V": {"on_each_member's_sign": {"agree": 3, "disagree": 0}, "on_each_pair's_order": {"agree": 3, "disagree": 0}, "mean_difference": 0.24, "mean_absolute_difference_as_percent_of_the_mean_size": 2.0, "mean_absolute_difference_in_changes_between_members_as_percent_of_their_mean_size": 60.0}, "B2GP-PLYP-D3(BJ) against ωB97M-V": {"on_each_member's_sign": {"agree": 3, "disagree": 0}, "on_each_pair's_order": {"agree": 3, "disagree": 0}, "mean_difference": -0.03, "mean_absolute_difference_as_percent_of_the_mean_size": 0.2, "mean_absolute_difference_in_changes_between_members_as_percent_of_their_mean_size": 0.0}, "CCSD(T) against ωB97M-V": {"on_each_member's_sign": {"agree": 3, "disagree": 0}, "on_each_pair's_order": {"agree": 3, "disagree": 0}, "mean_difference": 0.0733, "mean_absolute_difference_as_percent_of_the_mean_size": 0.6, "mean_absolute_difference_in_changes_between_members_as_percent_of_their_mean_size": 5.5}}}, {"quantity": "the threshold at 0 K of dissociative attachment, with the electron on what remains, in eV", "methods_and_checks": ["A threshold is the least energy that an electron has to bring for the parts at rest, with no barrier or resonance calculated, and a negative one means that the step gives out energy. Single points in PySCF, in a triple-zeta basis with diffuse functions (quadruple zeta for CCSD(T)), on ωB97X-D3(BJ) structures, with a shared spin–orbit shift and, unless the value is vertical, zero-point energy. A member may never have been made. Each ion has the lowest form that any start reached. Other isomers weren't searched for, and may lie lower. Thresholds of attachment aren't checked against measurements."], "members": [{"member": "e⁻ + AsH → As⁻ + H", "ωB97M-V": 1.98, "PBE0-D3(BJ)": 1.95, "r²SCAN-D4": 1.98, "B2GP-PLYP-D3(BJ)": 1.97, "CCSD(T)": 1.97}, {"member": "e⁻ + AsHF → AsF⁻ + H", "ωB97M-V": 1.76, "PBE0-D3(BJ)": 1.75, "r²SCAN-D4": 1.8, "B2GP-PLYP-D3(BJ)": 1.76, "CCSD(T)": 1.78}, {"member": "e⁻ + AsHF2 → AsF2⁻ + H", "ωB97M-V": 1.66, "PBE0-D3(BJ)": 1.67, "r²SCAN-D4": 1.74, "B2GP-PLYP-D3(BJ)": 1.68, "CCSD(T)": 1.73}], "agreement": {"margin": 0.05, "all methods": {"on_each_member's_sign": {"agree": 3, "disagree": 0}, "on_each_pair's_order": {"agree": 2, "disagree": 0, "too_close_to_tell": 1}}, "PBE0-D3(BJ) against ωB97M-V": {"on_each_member's_sign": {"agree": 3, "disagree": 0}, "on_each_pair's_order": {"agree": 3, "disagree": 0}, "mean_difference": -0.01, "mean_absolute_difference_as_percent_of_the_mean_size": 0.9, "mean_absolute_difference_in_changes_between_members_as_percent_of_their_mean_size": 12.5}, "r²SCAN-D4 against ωB97M-V": {"on_each_member's_sign": {"agree": 3, "disagree": 0}, "on_each_pair's_order": {"agree": 3, "disagree": 0}, "mean_difference": 0.04, "mean_absolute_difference_as_percent_of_the_mean_size": 2.2, "mean_absolute_difference_in_changes_between_members_as_percent_of_their_mean_size": 25.0}, "B2GP-PLYP-D3(BJ) against ωB97M-V": {"on_each_member's_sign": {"agree": 3, "disagree": 0}, "on_each_pair's_order": {"agree": 3, "disagree": 0}, "mean_difference": 0.00333, "mean_absolute_difference_as_percent_of_the_mean_size": 0.6, "mean_absolute_difference_in_changes_between_members_as_percent_of_their_mean_size": 9.4}, "CCSD(T) against ωB97M-V": {"on_each_member's_sign": {"agree": 3, "disagree": 0}, "on_each_pair's_order": {"agree": 2, "disagree": 0, "too_close_to_tell": 1}, "mean_difference": 0.0267, "mean_absolute_difference_as_percent_of_the_mean_size": 1.9, "mean_absolute_difference_in_changes_between_members_as_percent_of_their_mean_size": 25.0}}}]}